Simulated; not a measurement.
{"formula": "SrIr3P2", "space_group": "C2/m", "property": "electric field gradients and quadrupole couplings", "method": {"name": "r²SCAN", "program": "dft", "known_error": "These runs use's own PAW data, which differ from the ground state's."}, "notes": ["The gradients are for atoms at rest. Vzz is the tensor's principal value of largest size. A coupling is the size of eQVzz/h, for the isotope's tabulated quadrupole moment Q (Stone, IAEA, INDC(NDS)-0833, 2021). A site's number counts its element's sites in the structure's order.", "Spin–orbit coupling is left out, which can move the gradients at and beside Ir. In our tests it moved some heavy elements' by next to nothing, and Bi's in Bi₂Se₃ by over half."], "caution": "Some of these results are doubtful; see the notes after them.", "values": {"sites": {"Sr1": {"Vzz_1e21_V_per_m2": -8.32, "asymmetry": 0.01, "isotope": "87Sr", "quadrupole_coupling_size_MHz": 61.4, "highest_NQR_line_MHz": 10.2}, "Sr2": {"Vzz_1e21_V_per_m2": -4.16, "asymmetry": 0.19, "isotope": "87Sr", "quadrupole_coupling_size_MHz": 30.7, "highest_NQR_line_MHz": 5.1}, "Ir1": {"Vzz_1e21_V_per_m2": 7.93, "asymmetry": 0.48, "Vzz_axis": "towards a neighbouring P", "isotope": "191Ir", "quadrupole_coupling_size_MHz": 157, "highest_NQR_line_MHz": 81.2}, "Ir2": {"Vzz_1e21_V_per_m2": 3.03, "asymmetry": 0.18, "Vzz_axis": "at 66° to its shortest bond (to P)", "isotope": "191Ir", "quadrupole_coupling_size_MHz": 59.8, "highest_NQR_line_MHz": 30.1}, "Ir3": {"Vzz_1e21_V_per_m2": -9.43, "asymmetry": 0.43, "Vzz_axis": "towards a neighbouring P", "isotope": "191Ir", "quadrupole_coupling_size_MHz": 186, "highest_NQR_line_MHz": 95.9}, "Ir4": {"Vzz_1e21_V_per_m2": -14.6, "asymmetry": 0.15, "Vzz_axis": "at 17° to its shortest bond (to P)", "isotope": "191Ir", "quadrupole_coupling_size_MHz": 288, "highest_NQR_line_MHz": 145}, "Ir5": {"Vzz_1e21_V_per_m2": -14.2, "asymmetry": 0.93, "Vzz_axis": "along c (towards a neighbouring P)", "isotope": "191Ir", "quadrupole_coupling_size_MHz": 280, "highest_NQR_line_MHz": 159}, "P1": {"Vzz_1e21_V_per_m2": -3.23, "asymmetry": 0.66}, "P2": {"Vzz_1e21_V_per_m2": 3.94, "asymmetry": 0.29}, "P3": {"Vzz_1e21_V_per_m2": 3.02, "asymmetry": 0.72}}}, "structure": {"cell": {"a": 15.961, "b": 3.925, "c": 9.831, "beta": 107.82}, "sites": [["Sr", "2a", 0, 0, 0], ["Sr", "4i", 0.1538, 0, 0.6922], ["Ir", "2d", 0, 0.5, 0.5], ["Ir", "4i", 0.0429, 0, 0.3231], ["Ir", "4i", 0.2245, 0, 0.3999], ["Ir", "4i", 0.3222, 0, 0.0453], ["Ir", "4i", 0.3643, 0, 0.7872], ["P", "4i", 0.2012, 0, 0.1365], ["P", "4i", 0.364, 0, 0.5521], ["P", "4i", 0.4615, 0, 0.2243]], "relaxed_in": "r²SCAN", "starting_structure": "a guess, made by putting other elements into a known structure and scaling its cell"}, "ground_state": {"method": "r²SCAN", "program": "dft", "energy_above_hull_meV_per_atom": 138, "magnetic_order": "none"}, "notes_on_the_results": {"notes": ["By Löwdin's projections in the DFT code, Ir3's d orbitals hold 8.06 electrons, and dxy + dx²−y² − (dxz + dyz)/2 − dz² is +0.14, with z along the axis of Vzz; Ir4's d orbitals hold 8.11 electrons, and dxy + dx²−y² − (dxz + dyz)/2 − dz² is +0.15, with z along the axis of Vzz; Ir5's d orbitals hold 8.04 electrons, and dxy + dx²−y² − (dxz + dyz)/2 − dz² is +0.09, with z along the axis of Vzz. These counts move charge from anions to cations, so they compare only between sites with like neighbours, and to about 0.03 electron. A positive imbalance makes Vzz more positive, but uneven p orbitals, which aren't counted, often outweigh it.", "The gradient at Ir1, Ir2, Ir3, Ir4 and Ir5 is less sure than the known error says.", "At Sr1, Sr2, P1, P2 and P3, a coarser mesh of k-points may change the gradient by up to a quarter, or by 0.04 × 10²¹ V/m² where it is small.", "Where the asymmetry is near 1, Vzz's sign and axis say little."]}, "run_times": {"this_property": ["r²SCAN single point with electric field gradients (18 atoms, 768 k-points): 2.2 min on 16 vCPUs (Intel Xeon).", "r²SCAN single point with electric field gradients on a coarser k-mesh as a check (18 atoms, 375 k-points): 58 s on 4 vCPUs (Intel Xeon).", "r²SCAN single point (18 atoms, 375 k-points): 47 s on 16 vCPUs (Intel Xeon).", "Together these used 52 vCPU-minutes."]}}